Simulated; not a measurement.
{"formula": "GdAl3(BO3)4", "space_group": "C2", "property": "refractive index and optical absorption", "method": {"name": "r²SCAN by independent particles, moved to HSE06's gap, without excitons, local fields, phonons or spin–orbit coupling", "program": "dft", "known_error": "We have no test on magnets, and in our tests on 54 other crystals with direct gaps over 1.2 eV, it missed the refractive index measured below the gap by 3% on average."}, "notes": ["In a magnet one shift for all transitions is crude, and those within an ion's own shell, which colour many such crystals, are missing. r²SCAN misplaces the f levels of Gd, so the transitions from or to them are unreliable.", "The onsets share the error of HSE06's gap. In our tests on 19 crystals other than halides to which it gave over 6 eV, HSE06 missed the measured gap, mostly an edge of absorption, by 0.65 eV on average, and was usually too narrow.", "Coordinates of k are in the reciprocal axes of the conventional cell.", "The remaining notes are on the crystal's structure and ground state.", "The gap in r²SCAN is typically 20 to 30% too narrow, by our tests.", "r²SCAN can choose the wrong magnetic order, or give one to a crystal that really has none."], "caution": "The crystal's structure or ground state is in some doubt; see the notes after the results.", "values": {"refractive_index_at_long_wavelengths": 1.68, "electronic_permittivity": 2.84, "refractive_index_at_589_nm": 1.69, "refractive_index_at_589_nm_by_polarisation": {"at 43° from c": 1.65, "along b": 1.71, "at 43° from a": 1.72}, "birefringence_at_long_wavelengths": 0.067, "birefringence_at_589_nm": 0.069, "abbe_number": 95, "onset_of_direct_absorption_at_1_per_μm_eV": 7.18, "onset_above_band_gap_eV": 0.12, "onset_of_direct_absorption_at_10_per_μm_eV": 9.33, "direct_absorption_at_589_nm_per_μm": 0, "efficiency_of_an_ideal_solar_cell_0.5_μm_thick_by_direct_absorption_percent": 0.0}, "structure": {"cell": {"a": 7.22, "b": 9.321, "c": 16.18, "beta": 90.5}, "sites": [["Gd", "2a", 0, -0.0028, 0], ["Gd", "4c", 0.1702, 0.9265, 0.668], ["Al", "2a", 0, 0.5504, 0], ["Al", "4c", 0.0376, 0.2111, 0.8143], ["Al", "4c", 0.1299, 0.7127, 0.8523], ["Al", "4c", 0.1673, 0.3723, 0.6656], ["Al", "4c", 0.2034, 0.705, 0.4813], ["B", "2b", 0, 0.4279, 0.5], ["B", "2b", 0, 0.9845, 0.5], ["B", "4c", 0.035, 0.6488, 0.3145], ["B", "4c", 0.1301, 0.1486, 0.3524], ["B", "4c", 0.1666, 0.4904, 0.1634], ["B", "4c", 0.1658, 0.9331, 0.1699], ["B", "4c", 0.2026, 0.2746, 0.9814], ["O", "2b", 0, 0.5762, 0.5], ["O", "2b", 0, 0.8363, 0.5], ["O", "4c", 0.008, 0.2252, 0.3031], ["O", "4c", 0.0231, 0.5041, 0.3255], ["O", "4c", 0.0316, 0.8654, 0.1234], ["O", "4c", 0.0379, 0.5654, 0.1177], ["O", "4c", 0.0686, 0.7246, 0.7411], ["O", "4c", 0.0983, 0.2002, 0.9255], ["O", "4c", 0.1248, 0.3535, 0.5492], ["O", "4c", 0.1396, 0.0035, 0.3414], ["O", "4c", 0.1387, 0.053, 0.5423], ["O", "4c", 0.1592, 0.7236, 0.3635], ["O", "4c", 0.1645, 0.3422, 0.1678], ["O", "4c", 0.1683, 0.0815, 0.1659], ["O", "4c", 0.1748, 0.6976, 0.9699], ["O", "4c", 0.192, 0.4192, 0.9936], ["O", "4c", 0.1989, 0.0586, 0.7906], ["O", "4c", 0.2064, 0.3577, 0.784], ["O", "4c", 0.2342, 0.2243, 0.4079]], "relaxed_in": "r²SCAN", "starting_structure": "a measured one from the Crystallography Open Database"}, "ground_state": {"method": "r²SCAN", "program": "dft", "energy_above_hull_meV_per_atom": 0, "magnetic_order": "ferromagnetic", "kind_of_order_is_decided_in_this_method": false}, "notes_on_the_results": {"notes": ["Every transition is moved up by 2.56 eV, which makes the least direct gap 7.10 eV, as in HSE06. The band gap in HSE06 is 7.06 eV, and without phonons nothing is absorbed between the two.", "The transition across r²SCAN's least direct gap, at a point near k = (0.5, 0, −0.33), is forbidden or nearly so: its Kane energy 2|p|²/m is under 0.01 eV. The first transition at that point whose mean Kane energy is 1 eV or more lies 2.77 eV higher.", "The polarisations' onsets lie close together: their spread, from where one reaches 1 per μm to where all do, is 0.01 eV.", "Up to 14 eV, the mean ε₂, smoothed by 0.1 eV, has a peak of 3.8 at 11.9 eV.", "The remaining notes are on the crystal's structure and ground state.", "The magnetic order is undecided, since the lowest states are too close to rank with confidence."]}, "run_times": {"this_property": ["HSE06 single point with band energies (60 atoms, 12 k-points, bands at 5 k-points, spin-polarised): 2.6 min on 16 vCPUs (AMD EPYC).", "r²SCAN single point with independent-particle optics (60 atoms, 100 k-points, 50-point k-mesh for the optics, 351 bands, k·p interpolation between the k-points, spin-polarised): 3.1 min on 16 vCPUs (AMD EPYC).", "r²SCAN single point with independent-particle optics (60 atoms, 100 k-points, 1 k-point for the optics, 131 empty bands, spin-polarised): 3.3 min on 16 vCPUs (AMD EPYC).", "Together these used 2.4 vCPU-hours."]}}